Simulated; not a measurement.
{"formula": "LiFe(AsO4)(OH)", "space_group": "P-1", "property": "magnetocrystalline anisotropy and orbital moments", "method": {"name": "r²SCAN with spin–orbit coupling, in the projected form, by second variation, without the spins' canting", "program": "dft", "known_error": "On insulators with first-row d³ or high-spin d⁵ ions in our tests, it missed the measured anisotropy by up to 0.35 meV per magnetic atom. On eight of those in the DFT code, second variation missed by up to 0.13 meV, which was half of that crystal's measured value, and gave the wrong sign for one with a tiny anisotropy. r²SCAN has no unique form for spins that can tilt. On 60 random magnets with small cells, in the DFT code but with older PAW data and coarser k-meshes, the spin–orbit part in its multicollinear form, which we trust less, differed from the projected form's by a median of 21%, and had the other sign for 6."}, "notes": ["The anisotropy is for 0 K, and includes the dipolar energy. We haven't tested the orbital moments against measurements.", "The remaining notes are on the crystal's structure and ground state.", "In our tests on oxides, the gap in r²SCAN with a U missed measured ones by 0.5 eV on average, and was about as often too wide as too narrow.", "r²SCAN+U can choose the wrong magnetic order, or give one to a crystal that really has none."], "caution": "Some of these results are doubtful; see the notes after them.", "values": {"anisotropy_constant_MJ_per_m3": 0.11, "anisotropy_energy_meV_per_magnetic_atom": 0.067, "easy_axis": "[1 0.61 −0.56]", "hard_axis": "[1 0.65 0.91]", "direction_is_clear_of_the_known_error": false, "orbital_moments_μB": {"spins along [1 0.61 −0.56]": {"Fe1": 0.014, "Fe2": 0.014}, "spins along [−0.46 1 0.16]": {"Fe1": 0.014, "Fe2": 0.014}}}, "structure": {"cell": {"a": 5.272, "b": 5.504, "c": 7.42, "alpha": 110.63, "beta": 105.22, "gamma": 98.15}, "sites": [["Li", "2i", 0.0682, 0.4422, 0.8199], ["Fe", "1a", 0, 0, 0], ["Fe", "1h", 0.5, 0.5, 0.5], ["H", "2i", 0.0084, 0.2757, 0.3527], ["As", "2i", 0.4501, 0.1346, 0.7672], ["O", "2i", 0.1242, 0.3153, 0.2781], ["O", "2i", 0.2084, 0.7647, 0.1124], ["O", "2i", 0.3023, 0.1752, 0.9477], ["O", "2i", 0.3383, 0.8164, 0.589], ["O", "2i", 0.3399, 0.3489, 0.6674]], "relaxed_in": "r²SCAN+U (U = 2.5 eV on Fe)", "starting_structure": "a measured one from the Crystallography Open Database"}, "ground_state": {"method": "r²SCAN+U", "program": "dft", "energy_above_hull_meV_per_atom": 0, "magnetic_order": "antiferromagnetic"}, "notes_on_the_results": {"notes": ["In the calculated order, spins are opposed in all of the Fe1–Fe2 pairs at 3.73 Å and in all of the Fe1–Fe1 pairs at 5.27 Å. An element's sites are numbered as they come in the structure. The real crystal's pattern can be another.", "Spin–orbit coupling is added to the collinear state by second variation. In r²SCAN the spin moments within atomic spheres are Fe1 ±3.90, Fe2 ±3.97, O2 ±0.06, O3 ±0.10, O4 ±0.08, O5 ±0.08 μB. This calculation leaves out the U, so its moments and gap differ from the ground state's. Without spin–orbit coupling, and on a rough k-mesh, the gap is about 2.0 eV.", "The easiest direction comes out as [1 0.61 −0.56]. Spins along [−0.46 1 0.16] cost 0.067 meV per magnetic atom more, and along [1 0.65 0.91], the hardest, 0.115. The barrier between the first two is K = 0.114 MJ/m³. In our tests on insulators semilocal functionals have missed by as much as this K, so which direction is easiest is in some doubt.", "In meV per magnetic atom, the energy along [−0.46 1 0.16] less that along [1 0.61 −0.56] is made of +0.061 from spin–orbit coupling in second variation and +0.006 from the dipolar fields between the atoms (without a sample's shape). Half the change in each element's spin–orbit energy is Li +0.000, Fe +0.053, H +0.000, As +0.007, O +0.002. That splits what two elements cause together equally between them, and would add up to the first part if second order were exact.", "Orbital moments are means over a site's atoms, projected on orthogonalised (Löwdin) atomic orbitals, in second variation, and positive where parallel to the atom's spin.", "The dipolar part is summed over the spin density of the run without spin–orbit coupling. It leaves out each atom's field on itself, taking an atom to be all the points that lie nearest to it. With touching spheres as the atoms, it would be +0.001 meV per magnetic atom, in place of +0.006.", "In its projected form, r²SCAN sees the spin density only along the direction that is being tested, so a tilt of the spins away from that direction has no exchange field. Symmetry lets the spins cant when they lie along some of these directions. The projected form leaves out the energy of that canting, which can exceed the whole anisotropy, and reverse its sign. Second variation in the multicollinear form, which includes canting but can also give an ion a false anisotropy, above all one of spin ½, would make the whole energy along [−0.46 1 0.16] less that along [1 0.61 −0.56] +0.176 meV per magnetic atom, in place of +0.067.", "The finest k-mesh has 288 points, with a smearing of 0.05 eV. The directions are compared by their free energies at that smearing. The PAW data and the cutoff, of 594 eV, are the defaults of the DFT code."]}, "run_times": {"this_property": ["r²SCAN single point (36 atoms, 36 k-points, spin-polarised): 31 s on 8 vCPUs (Intel Xeon).", "NumPy and SciPy, dipolar sum over the spin density: 23 s on 8 vCPUs (Intel Xeon).", "r²SCAN single point with force-theorem magnetic anisotropy, continued from the converged state, 2 runs (36 atoms, 36 k-points, 288-point k-mesh for the non-self-consistent bands, spin-polarised): 5.2 to 5.5 min each on 8 vCPUs (Intel Xeon).", "Together these used 92 vCPU-minutes."]}}